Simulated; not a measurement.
{"formula": "TiV6Mn2", "space_group": "C2/m", "property": "plasma frequency and Fermi velocity", "method": {"name": "r²SCAN", "program": "The DFT code and BoltzTraP2 26.3.1", "known_error": "In our tests on 28 metals, its plasma frequencies missed the measured ones by 13% in the median and were mostly too high, most of all in the magnets Fe and FeSn, at 1.7 and 2.6 times the measured."}, "notes": ["BoltzTraP2 interpolated the bands from 3981 irreducible k-points. The sums over the Fermi surface are at 300 K, without spin–orbit coupling. The plasma frequency is Drude's, unscreened. All electrons are taken to have one mean free path λ, which isn't calculated. Correlations that make electrons heavier are left out."], "values": {"plasma_frequency_eV": 4.46, "rms_fermi_velocity_1e5_m_per_s": 3.29, "resistivity_times_mean_free_path_1e-16_ohm_m2": 8.82, "lowest_plasma_frequency_eV": 3.51, "highest_plasma_frequency_eV": 5.63, "resistivity_times_mean_free_path_along_best_axis_1e-16_ohm_m2": 5.59, "resistivity_times_mean_free_path_along_worst_axis_1e-16_ohm_m2": 13.9}, "structure": {"cell": {"a": 9.488, "b": 2.915, "c": 8.943, "beta": 110.84}, "sites": [["Ti", "2a", 0, 0, 0], ["V", "4i", 0.006, 0, 0.3291], ["V", "4i", 0.3222, 0, 0.1169], ["V", "4i", 0.3299, 0, 0.4364], ["Mn", "4i", 0.3314, 0, 0.7709]], "relaxed_in": "r²SCAN", "starting_structure": "a calculated one from the Alexandria database"}, "ground_state": {"method": "r²SCAN", "program": "dft", "energy_above_hull_meV_per_atom": 38, "magnetic_order": "none"}, "notes_on_the_results": {"notes": ["The plasma frequency is 5.63 eV along b, 3.95 at 3° from the normal to the ab plane and 3.51 at 3° from a, with a root mean square of 4.46. On their own k-mesh, these sums have 0.91 states per eV and atom at the Fermi level.", "The resistivity times λ is 5.59 × 10⁻¹⁶ Ω m² along b, 11.2 at 10° from the normal to the ab plane and 13.9 at 10° from a, with a harmonic mean of 8.82."]}, "run_times": {"this_property": ["r²SCAN single point with band energies, 9 runs (9 atoms, 432 k-points): from 9 s (bands at 551 k-points) to 27 s (bands at 1,327 k-points) on 16 vCPUs (AMD EPYC), summing to 2.5 min.", "BoltzTraP2, band interpolation and Boltzmann transport, 3 runs (9 atoms, 9 bands): from 4 s (198 irreducible k-points) to 9 s (1,366 irreducible k-points) on 4 vCPUs (AMD EPYC), summing to 17 s.", "BoltzTraP2, band interpolation and Boltzmann transport (9 atoms, 9 bands, 3,981 irreducible k-points): 38 s on 32 vCPUs (AMD EPYC).", "Together these used 61 vCPU-minutes."]}}